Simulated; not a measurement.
{"formula": "Ag4PuF10", "space_group": "I4/m", "property": "Bader charges", "method": {"name": "r²SCAN+U (U = 1 eV on Pu), with Bader's analysis of the density", "program": "our DFT code", "known_error": "In our tests on over 100 crystals, our DFT code's and VASP's mean charges of an element differed by 0.01 e in the median, and by about 0.3 e at most, in perchlorates, where our DFT code's match a calculation with all the electrons."}, "notes": ["Sites are numbered by element in the order of the structure's list, and are given only where an element's atoms differ by 0.05 e or more.", "A Bader charge is not an oxidation state: in a salt it's usually smaller, and in an alloy it also counts how the atoms share the space.", "Our own script averages the atoms' charges, and gives any maximum of the density on a bond between two like atoms of a non-metal or metalloid to those atoms.", "Electrons between the atoms, as in an electride, count as an atom's unless the density has a maximum there.", "The values leave out spin–orbit coupling.", "The remaining notes are on the crystal's structure and ground state.", "r²SCAN+U can choose the wrong magnetic order, or give one to a crystal that really has none."], "caution": "The crystal's structure or ground state is in some doubt; see the notes after the results.", "structure": {"cell": {"a": 8.748, "c": 5.511}, "sites": [["Ag", "8h", 0.1935, 0.411, 0], ["Pu", "2a", 0, 0, 0], ["F", "4d", 0, 0.5, 0.25], ["F", "16i", 0.1171, 0.1726, 0.2412]], "relaxed_in": "r²SCAN+U (U = 1 eV on Pu)", "starting_structure": "a calculated one from the Alexandria database"}, "values": {"mean_charges_e": {"Ag": 1.08, "Pu": 2.79, "F": -0.71}, "charges_of_unlike_sites_e": {"F1": -0.66, "F2": -0.72}, "mean_basin_volumes_Å3": {"Ag": 16.6, "Pu": 15.1, "F": 12.9}}, "ground_state": {"method": "r²SCAN+U", "program": "our DFT code", "energy_above_hull_meV_per_atom": 23, "magnetic_order": "ferrimagnetic"}, "notes_on_the_results": {"notes": ["The remaining notes are on the crystal's structure and ground state.", "The ground state's moments on plutonium are the spins alone, without the orbital moments that spin–orbit coupling brings. The real moments on plutonium, and their order, may be quite different, or they may vanish.", "An order of the f orbitals strains the crystal by up to 0.3% and shifts atoms by up to 0.02 Å, which is averaged out in the structure that is given.", "The ground state's Fermi level lies about 0.3 eV below a gap of about 1.3 eV, with 2 holes between them for every 15 atoms.", "The crystal comes out as a metal with its U, which suits insulators: a U favours moments, and an order of charges or orbitals that would open a gap can be missed."]}, "run_times": {"this_property": ["Our DFT code, r²SCAN+U single point with Bader charges (15 atoms, 384 k-points, spin-polarised): 37 s on 16 vCPUs (AMD EPYC)."]}}